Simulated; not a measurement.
{"material": "amorphous Si₆₀C₄₀ at 2.468 g/cm³", "family": "covalent amorphous films", "design": {"base": "C", "second": "Si", "second_percent": 60, "third": null, "third_percent": 0, "fourth": null, "fourth_percent": 0, "packing": 98}, "nominal_atomic_percent": {"C": 40.0, "Si": 60.0}, "method": "One cell of this glass, which learned potentials quenched from the melt and DFT then relaxed. One cell's values scatter about the glass's. Springs hindered gas molecules from forming while it was hot, and where there is Si they also hinder any O from bonding to C or H. The density is an input. So fast a quench leaves far more dangling bonds than a real film has, and the composition may really crystallise or unmix. VASP then calculated the cells in r²SCAN+rVV10 at one k-point, without spin. A cell counts as relaxed if no force is over 0.15 eV/Å. A learned potential proposes how the ions follow a strain or a field, and directions in which it slides are pinned. That can leave one cell's modulus a fifth too high. The moduli are Voigt's averages, an upper bound. Neighbours are counted within 0.4 Å of the sum of their covalent radii but not across four-membered rings, and their means are over the atoms other than hydrogen. The mean bond length averages each kind of bond's median, and leaves out bonds to hydrogen. The formation energy is from the elements' crystals and molecules, whose runs had their own cutoff and k-meshes, with no correction. The electrons' responses are plain r²SCAN's. The spectrum is of independent electrons on a finer mesh, with the empty bands raised by HSE06's shift. The index is at 633 nm, from ε∞ in a finite field, with that spectrum's dispersion. A defect's absorption can pull a cell's index below √ε∞.", "check_against_measurements": {"summary": "Against measurements on deposited films, at their measured densities, this method's mean error, and its root-mean-square error in a change, were: Young's modulus 15% high and 31% (9 cases, and 4 with no value); index 31% high and 76% (10 cases, and 7 with no value); dielectric constant κ 4% low and 23% (13 cases, and 1 with no value). Over amorphous materials of all sorts, they were 1% high and 2% for 50 bond lengths, and 1% high and 13% for 53 coordination numbers. The index did no better than predicting no change. No formation energy or thermal conductivity was compared.", "properties": {"Young's modulus": {"bar": "missed, with an error in a change of 31%, against a bar of 22% and 143% for predicting no change", "least_change_taken_as_resolved": "37%"}, "dielectric constant κ": {"bar": "missed, with an error in a change of 23%, against a bar of 15% and 40% for predicting no change", "least_change_taken_as_resolved": "27%"}, "mean bond length": {"bar": "missed, with an error in a change of 2.7% among films, against a bar of 2% and 22% for predicting no change", "least_change_taken_as_resolved": "4%"}, "mean coordination number": {"bar": "missed, with an error in a change of 13% (15% among films), against a bar of 10% and 69% for predicting no change", "least_change_taken_as_resolved": "17%"}}, "failed": {"refractive index": "an error in a change of 76%, against a bar of 3.5% and 18% for predicting no change"}}, "atoms_in_the_cell": {"C": 40, "Si": 60}, "density_g_per_cm3": 2.468, "youngs_modulus_gpa": 161.858, "mean_coordination": 3.88, "mean_bond_length_angstrom": 2.014, "formation_energy_ev_per_atom": 0.273, "pressure_gpa": -6.961, "bulk_modulus_gpa": 81.545, "shear_modulus_gpa": 69.218, "hse06_gap_between_levels_at_gamma_ev": 0.664, "failures": ["It gave no response to a field. Its ε∞ was very uneven or far too large, as a level in the gap can make it, and is left out."], "structure_from_the_learned_potential": {"cubic_cell_side_angstrom": 11.337, "positions_angstrom": {"C": [[0.35, 6.301, 5.303], [0.636, 0.435, 5.846], [10.715, 5.031, 9.632], [0.358, 10.907, 2.692], [0.537, 7.434, 8.051], [1.907, 9.087, 6.047], [9.269, 8.902, 9.131], [0.742, 10.299, 8.822], [7.724, 8.158, 5.379], [9.041, 10.936, 4.369], [3.468, 0.567, 6.454], [6.06, 0.314, 4.676], [5.017, 2.892, 4.774], [3.092, 10.557, 3.944], [7.148, 4.024, 0.446], [0.889, 2.023, 9.652], [2.012, 3.634, 5.679], [9.189, 4.61, 4.872], [7.763, 6.416, 10.134], [0.205, 2.32, 1.33], [4.913, 9.055, 5.62], [7.308, 10.571, 7.164], [1.985, 4.625, 8.678], [7.898, 2.302, 3.159], [2.269, 1.843, 3.517], [10.706, 2.201, 4.328], [5.376, 9.565, 2.366], [4.083, 9.642, 8.367], [10.395, 11.189, 11.033], [10.15, 9.416, 6.638], [6.1, 5.998, 5.592], [3.379, 6.616, 6.953], [8.193, 3.5, 8.769], [8.172, 2.039, 6.209], [2.961, 5.13, 3.602], [9.574, 0.694, 8.575], [5.594, 1.553, 7.727], [9.146, 6.252, 7.4], [6.442, 7.828, 7.963], [10.801, 3.378, 7.174]], "Si": [[4.954, 10.185, 4.116], [6.601, 5.721, 11.288], [10.238, 5.166, 6.22], [8.891, 5.325, 9.066], [1.323, 4.933, 4.394], [0.767, 5.993, 8.929], [5.892, 11.088, 8.412], [6.377, 10.985, 1.544], [0.427, 8.947, 2.628], [10.139, 7.876, 7.774], [3.553, 9.929, 6.625], [7.7, 0.301, 5.627], [2.404, 4.852, 10.556], [4.53, 7.121, 5.562], [8.517, 0.496, 2.657], [8.16, 3.815, 1.971], [0.103, 5.55, 0.02], [11.222, 0.524, 9.46], [9.032, 10.342, 7.879], [10.759, 9.468, 10.183], [6.539, 9.042, 6.507], [3.943, 10.2, 1.22], [1.618, 7.339, 6.614], [2.32, 0.582, 5.039], [2.674, 1.18, 9.881], [8.95, 2.842, 4.669], [0.633, 2.827, 3.131], [5.596, 7.627, 2.32], [3.738, 1.88, 7.916], [3.078, 4.51, 7.1], [0.545, 7.986, 0.413], [2.571, 10.128, 9.479], [7.569, 8.149, 9.54], [10.205, 3.557, 0.787], [6.882, 2.922, 7.44], [9.293, 9.094, 5.017], [3.266, 3.338, 4.226], [10.585, 7.336, 3.981], [6.11, 1.807, 3.503], [2.853, 8.52, 11.261], [8.218, 3.026, 10.634], [0.533, 10.159, 6.859], [2.292, 0.161, 2.549], [1.572, 2.591, 0.0], [10.684, 0.521, 1.404], [9.306, 2.33, 7.686], [2.243, 8.89, 4.149], [5.499, 4.27, 6.027], [0.416, 3.58, 8.765], [8.847, 5.639, 3.456], [7.001, 6.935, 4.158], [4.546, 7.668, 8.384], [10.819, 0.33, 4.339], [0.457, 2.423, 5.912], [3.601, 6.816, 3.427], [6.866, 10.431, 10.549], [5.057, 1.304, 5.884], [8.752, 0.586, 10.338], [7.455, 6.77, 6.72], [4.218, 6.581, 10.587]]}}, "structure_relaxed_by_dft": {"cubic_cell_side_angstrom": 11.337, "positions_angstrom": {"C": [[0.221, 6.193, 5.278], [0.666, 0.423, 5.839], [10.645, 5.042, 9.634], [0.366, 10.946, 2.709], [0.542, 7.437, 8.07], [1.906, 9.05, 6.048], [9.261, 8.893, 9.151], [0.746, 10.289, 8.854], [7.713, 8.249, 5.391], [9.086, 10.916, 4.356], [3.526, 0.606, 6.36], [6.11, 0.281, 4.655], [5.223, 2.938, 4.665], [3.112, 10.474, 3.804], [7.202, 3.935, 0.421], [0.887, 2.038, 9.644], [2.038, 3.653, 5.686], [8.66, 4.525, 5.017], [7.729, 6.416, 10.131], [0.221, 2.323, 1.335], [4.897, 9.038, 5.646], [7.324, 10.581, 7.189], [1.888, 4.638, 8.743], [7.954, 2.24, 3.12], [2.313, 1.909, 3.54], [10.727, 2.243, 4.342], [5.384, 9.66, 2.371], [4.037, 9.619, 8.392], [10.391, 11.175, 11.048], [10.163, 9.42, 6.655], [6.166, 6.06, 5.518], [3.402, 6.491, 6.946], [8.225, 3.481, 8.751], [8.227, 1.945, 6.192], [2.945, 5.176, 3.621], [9.589, 0.679, 8.581], [5.627, 1.619, 7.672], [9.107, 6.278, 7.407], [6.419, 7.84, 7.969], [10.777, 3.388, 7.158]], "Si": [[4.995, 10.177, 4.165], [6.602, 5.544, 11.179], [10.046, 5.108, 6.231], [8.858, 5.324, 9.056], [1.292, 4.902, 4.392], [0.698, 6.001, 8.959], [5.951, 11.18, 8.402], [6.422, 11.088, 1.601], [0.377, 8.933, 2.657], [10.136, 7.884, 7.788], [3.556, 9.917, 6.645], [7.742, 0.249, 5.619], [2.335, 4.847, 10.604], [4.563, 7.05, 5.556], [8.567, 0.457, 2.641], [8.196, 3.783, 1.967], [0.037, 5.529, 0.026], [11.228, 0.518, 9.481], [9.047, 10.332, 7.895], [10.751, 9.463, 10.196], [6.518, 9.081, 6.536], [3.629, 10.04, 1.728], [1.609, 7.28, 6.63], [2.331, 0.603, 4.991], [2.703, 1.262, 9.782], [8.944, 2.753, 4.643], [0.637, 2.874, 3.123], [5.517, 7.732, 2.397], [3.791, 2.042, 7.831], [2.93, 4.445, 7.221], [0.49, 7.984, 0.436], [2.581, 10.18, 9.522], [7.538, 8.166, 9.539], [10.187, 3.524, 0.752], [6.961, 2.918, 7.416], [9.316, 9.094, 5.033], [3.383, 3.413, 4.258], [10.508, 7.289, 3.985], [6.171, 1.706, 3.379], [2.79, 8.537, 0.037], [8.281, 2.951, 10.594], [0.547, 10.136, 6.882], [2.199, 0.321, 2.51], [1.605, 2.572, 11.336], [10.679, 0.523, 1.41], [9.327, 2.287, 7.671], [2.183, 8.846, 4.158], [6.539, 4.261, 5.528], [0.333, 3.595, 8.792], [8.708, 5.625, 3.464], [7.032, 7.063, 4.12], [4.538, 7.664, 8.419], [10.833, 0.354, 4.346], [0.475, 2.43, 5.916], [3.532, 6.879, 3.454], [6.833, 10.484, 10.553], [5.146, 1.348, 5.818], [8.752, 0.564, 10.336], [7.45, 6.844, 6.712], [4.185, 6.583, 10.658]]}}, "run_times": ["melt and quenches on learned NEPs in LAMMPS, and an anneal on PET-MAD-S 1.6, 6 runs (100 atoms): 2,309 to 2,475 s each on 4 vCPUs (Intel Xeon).", "r²SCAN+rVV10 relaxation in VASP, 6 runs (100 atoms): 365 to 1,337 s each on 16 vCPUs (AMD EPYC, Intel Xeon).", "r²SCAN response to a field in VASP, with no result, 2 runs: 38 to 41 s each on 16 vCPUs (Intel Xeon).", "r²SCAN+rVV10 elastic constants in VASP, 5 runs (100 atoms): 676 to 916 s each on 16 vCPUs (AMD EPYC, Intel Xeon).", "HSE06 levels in VASP, 4 runs (100 atoms): 92 to 646 s each on 16 vCPUs (AMD EPYC, Intel Xeon).", "r²SCAN optical spectrum in VASP, 4 runs (100 atoms): 256 to 486 s each on 16 vCPUs (AMD EPYC, Intel Xeon).", "r²SCAN response to a field in VASP, 2 runs (100 atoms): 691 to 2,301 s each on 16 vCPUs (AMD EPYC, Intel Xeon).", "r²SCAN+rVV10 force constants in VASP, 2 runs (100 atoms): 611 to 873 s each on 16 vCPUs (AMD EPYC)."]}